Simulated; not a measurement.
{"step": "IrF6* + Si* → IrF5* + SiF*", "covered_by": "Si*, 12 in the cell, or 7.6 a nm²", "face": "IrSi(011)", "about": "Part of a network of reactions for the thermal atomic layer deposition of IrSi on itself. The slab was cut from the crystal at rev-vdW-DF2's lattice (a = 5.556, b = 3.295, c = 6.265 Å), and is 7.4 Å thick, with its lowest 50% of atoms held and Si outermost. In rev-vdW-DF2 it had the lowest surface energy, by only 1 to 3%, of 38 endings of 9 low-index faces that aren't polar, each in its smallest cell, at chemical potentials midway between those of the film's equilibria with its two neighbouring solids. In rev-vdW-DF2's tests of this slab with Cl, CO and an adatom, a finer k-mesh than the energies' moved an energy of adsorption by up to 0.03 eV (1.6%), and more held layers by 0.07 eV (4.1%), where the percentages are of those energies' mean size.", "method": "Plane-wave PAW DFT in our DFT code. rev-vdW-DF2 made the structures and vibrations, from starts that learned potentials proposed, and r²SCAN+rVV10, optB88-vdW and RPBE are single points on those structures. optB88-vdW is close kin to rev-vdW-DF2, so their agreement shows little. RPBE has no dispersion, so it binds large fragments too weakly, to the slab and to each other. A star marks what is adsorbed. Energies are electronic, with no zero-point energy unless they say so. PET-MAD ran with D3 dispersion. The slab is Ir48Si48, with its lowest 48 atoms held, in a cell of 1.57 nm² by 25 Å, with a dipole correction. Its k-mesh is 2×2 shifted for structures and 2×2 shifted for energies, which are extrapolated from a Gaussian smearing of 0.2 eV. Each energy had a search for lower electronic states. rev-vdW-DF2's also tested for a magnet, and the other methods have spin only where it found one. In a bond or a structure the slab's atoms are marked (s) and the layer's (l), and z is from the slab's highest atom under the layer alone. Atoms count as bonded within 1.22 times the sum of their covalent radii plus 0.1 Å, and hollows of different stacking aren't told apart. Wavenumbers are with the slab held still, so by the reduced mass the stretch of a bond to one of its atoms is too low, by up to about half where that atom is much the lighter. The layer is held still too, so the stretch of a heavy atom's bond to one of its light atoms can be several times too low. The layer serves as the surface. Its atoms stay near their places in the lowest arrangement found in which all touch the slab, and none of the slab's moves by over about 1.8 Å. Each energy is taken against that layer alone. Whatever the equation names is added to the whole layer. Whether such a layer would form, or last at a process's temperature, isn't tested here. Each reactant and product is at its lowest found, in a cell of its own with the whole layer.", "the_layer_alone_in_rev-vdW-DF2": {"copies_by_their_bonds": {"Si to 2 Ir and 1 Si": 8, "Si to 2 Ir": 4}, "contacts_of_bonding_length_between_copies": {"Si–Si": 12}}, "search": "The learned potential PET-MAD began 36 scans and 80 guesses with the bonds half made, and refined the lowest. DFT tried 2 of its lowest paths, and a lower one may exist. Moves between sites are taken to be faster than the step.", "known_errors": ["Against 15 barriers of small molecules on Ru, Rh, Ir and NiAl, derived from measurements (three are those of functionals that match molecular beams, one of them RPBE), the mean absolute error was 0.41 eV (46% of the mean size) in rev-vdW-DF2, 0.50 (55%) in r²SCAN+rVV10, 0.35 (39%) in optB88-vdW and 0.16 (18%) in RPBE. On average rev-vdW-DF2 put the 7 from the gas 0.56 eV (77%) too low, the 5 splittings on the surface 0.29 eV (31%) too low and the 3 recombinations 0.28 eV (22%) too high. In rev-vdW-DF2, 29 differences between them of over 0.2 eV (0.87 on average) were 58% off, and 86% had the right sign. So rev-vdW-DF2 missed our pass mark (0.2 eV and 25%, with differences under 50% off and 85% right in sign). RPBE met it. Trends between faces are barely tested. No measured case had a halogen, a precursor or a large ligand, or was on Mo or a silicide.", "In all 26 whole reactions that were checked against tabulated enthalpies (of metal halides, carbonyls and RuO₄), all four methods put the way from the gaseous precursor to the film too far uphill, by a mean 1.6 to 1.9 eV a molecule (47% to 57% of the mean size). Their spread doesn't show this error, and how it's shared among the steps is unknown.", "That check is of clean faces. Among spectators only two values were checked, water's binding among O on Ru and CO's barrier to burning among O on Rh (with 0.44 of a layer, against the measured 0.5), and the mean absolute error was 0.18 eV (20% of the mean size) in rev-vdW-DF2, 0.33 (37%) in r²SCAN+rVV10, 0.18 (21%) in optB88-vdW and 0.27 (30%) in RPBE. These are too few for a pass.", "A lower arrangement may exist. A fragment that is no step's reactant has seldom had such a start.", "Of 161 random states and tops on covered faces, a search twice as long from another seed found one lower by over 0.1 eV for 29 (18%), by 1.12 eV at most, and only a higher one for 25. It found one for 1 of the 2 that had none.", "In 14 random cases with no spin in the narrower cells, VASP's r²SCAN+rVV10 gave the saddles' heights over their two ends within 0.008 eV of this program's on average (1.0% of their mean size), and 0.04 eV at worst."], "outcome": "On the lowest proposed path DFT couldn't converge this step's saddle, so the barrier is only an estimate, which may be too high or too low. The top is no stationary point: DFT relaxed it with its reacting coordinates held where PET-MAD's path was highest, and with springs on any other bond within the adsorbate that was about to part. ", "in_rev-vdW-DF2": {"apart": {"IrF6*": "Ir to 1 Si; F to 1 Si (×3)", "Si*": "Si to 3 Si"}, "at_the_top": {"bonds_to_the_slab_Å": {"Ir1–Si(l)": [2.34], "F3–Si(l)": [1.73], "F4–Si(l)": [1.75], "F5–Si(l)": [1.69], "F7–Si(s)": [1.68], "Si8–Si(l)": [2.37, 2.38], "Si8–Si(s)": [2.49], "Si8–Ir(s)": [2.92]}, "own_bonds_Å": {"Ir1–F2": 1.93, "Ir1–F3": 2.25, "Ir1–F4": 2.2, "Ir1–F5": 2.28, "Ir1–F6": 1.89}, "bader_charge_e": -3.17, "bader_charges_e": {"Ir1": 1.0, "F2": -0.54, "F3": -0.82, "F4": -0.81, "F5": -0.81, "F6": -0.53, "F7": -0.86, "Si8": 0.2}, "work_function_eV": {"the_layer_alone": 4.72, "with_it": 5.4}, "moment_of_the_cell_μB": 0.86, "wavenumbers_cm-1": "88i 43i 74 90 94 117 138 154 163 170 190 207 224 233 264 274 304 335 422 499 523 529 555 596"}}, "notes": ["The equation's Si* is a further atom on the whole layer, which is often bound more weakly than the layer's own, and its coverage isn't the layer's. Handing the same piece to the layer's own atoms is another step, the plain splitting.", "The clean face's top is no saddle.", "The two faces' tops are bound in unlike ways, so their difference includes a change of path.", "Where a top lies below the reactants or the products, the barrier is only the rise to the higher of those."], "doubts": ["Some of these results are doubtful; see the notes after them."], "notes_on_the_results": {"doubts": ["IrF6* moves an atom of the slab or the layer by 0.87 Å, so it doesn't simply lie on the face as that was cut.", "In rev-vdW-DF2 2 of 5 starts of IrF6* didn't stay as they were. The lowest of those became IrF4* + 2 F*, 2.79 eV below the given state, which may be short-lived.", "On PET-MAD 29 of 112 starts of IrF6* broke up, so it may split as it lands. Its state is only the lowest that stayed whole.", "The top moves an atom of the slab or the layer by 0.81 Å, so it doesn't simply lie on the face as that was cut."]}, "run_times": ["a search for a fragment's layers with the learned potential PET-MAD (132 atoms): 5,184 s on 16 vCPUs (AMD EPYC).", "anneals by molecular dynamics, and relaxations with a learned potential, and not DFT (108 atoms): 85 s on one shared H100.", "relaxations with a learned potential, and not DFT (108 atoms): 2 s on one shared H100.", "rev-vdW-DF2 relaxation of a slab in our DFT code, 5 runs (108 atoms): 117 to 162 s each on 16 vCPUs (AMD EPYC).", "rev-vdW-DF2 single point on a slab in our DFT code, with a search for lower electronic states, 4 runs (108 to 116 atoms): 108 to 391 s each on 16 vCPUs (AMD EPYC, Intel Xeon).", "a search for a fragment's poses with the learned potential PET-MAD (115 atoms): 1,569 s on 16 vCPUs (Intel Xeon).", "a search for a step's saddles with the learned potential PET-MAD (116 atoms): 2,919 s on 16 vCPUs (AMD EPYC).", "rev-vdW-DF2 search for a saddle and its ends in our DFT code, with the learned potential PET-MAD choosing the steps (116 atoms): 6,999 s on 16 vCPUs (Intel Xeon).", "r²SCAN+rVV10 single point on a slab in our DFT code, with a search for lower electronic states, 2 runs (108 to 116 atoms): 137 to 387 s each on 16 vCPUs (AMD EPYC).", "optB88-vdW single point on a slab in our DFT code, with a search for lower electronic states, 2 runs (108 to 116 atoms): 44 to 801 s each on 16 vCPUs (AMD EPYC, Intel Xeon).", "RPBE single point on a slab in our DFT code, with a search for lower electronic states, 2 runs (108 to 116 atoms): 56 to 476 s each on 16 vCPUs (AMD EPYC, Intel Xeon).", "rev-vdW-DF2 force constants of an adsorbate by finite differences in our DFT code, 2 runs (116 atoms): 1,279 to 1,856 s each on 16 vCPUs (Intel Xeon)."]}